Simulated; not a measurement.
{"material": "Pb(111) on Sr₂TiO₄(001) (K₂NiF₄ structure)", "family": "metal films on oxides and halides", "design": {"metal": "Pb(111)", "substrate": "Sr2TiO4(001)"}, "interface": "Pb(111) on Sr₂TiO₄(001) (K₂NiF₄ structure)", "metal_structure": "fcc", "model": "A clean film on a clean face, at 0 K. It is strained to a common cell with at least six of its atoms to a layer, and never to a smaller one or a multiple of that, even where the two lattices match, so it usually meets the face at many different sites. The work of adhesion is the work to part them, or twice the metal's surface energy if that is less. The contact angle follows from it by the Young–Dupré equation.", "method": "r²SCAN+rVV10 with PAW, in the DFT code. The learned potential PET-MAD searched for the face's reconstruction and the film's placing, and DFT relaxed the lowest that it found, with the ceramic's lower half held and the film's outer layers rigid. There is no dipole correction. Each material's crystal, the ceramic's surface energy and the metal's were calculated once beforehand, and aren't among this design's timed runs. The crystals are from the DFT code, and a surface energy whose method isn't given above is from the DFT code.", "check_against_measurements": {"summary": "The work of adhesion was compared with published wetting, mostly read at second hand (Harding 1970, Ogino 1973, Li 1992, Gladkikh 2015, and others). Nearly all is of liquid drops, whose works were divided by 0.78, the median ratio of the liquids' measured tensions to the calculated surface energies. On 46 pairs, changes were 0.73 J/m² off, against 0.84 for predicting none, but changes of substrate alone were no better than predicting none, and Fe, Co and Ni on silica came out about 1 J/m² too low. So the least change is supported only for a change of metal. A single contact angle, fitted to all pairs, does better, at 0.60. Pairs that reacted in the laboratory were left out, though some are allowed here, such as Ti on MgO. The angle was not scored, and the height and the barrier are unchecked. Three pairs that were found later, on Y₂O₃ and BaTiO₃, were missed by 0.4 to 0.6 J/m², and leave those figures nearly as they are. Only 16 of the listed crystals were compared, so the rest are unchecked, as are films of Sb, Bi and compounds.", "properties": {"work of adhesion": {"bar": "missed, with an error in a change of 0.73 J/m² where at most 0.45 was allowed, and 73% of signs right where 80% were needed", "least_change_taken_as_resolved": "0.8 J/m²"}}, "failed": {"a work of adhesion's change between two substrates": "an error in a change of 0.68 J/m², against a bar of 0.45 and 0.60 for predicting no change"}}, "warnings": ["A barrier below about 1 eV may be no barrier at all, since r²SCAN's Fermi level stops near its own conduction edge, which lies up to 0.8 eV below HSE06's.", "There is no Hubbard U, and no spin unless the metal is a magnet, so electrons that pass to the oxide's cations are poorly described."], "work_of_adhesion_J_per_m2": 0.56, "work_to_part_J_per_m2": 0.56, "work_to_part_before_sides_relax_J_per_m2": 0.82, "work_to_part_by_PET_MAD_J_per_m2": 0.31, "given_back_as_sides_relax_J_per_m2": {"film": 0.14, "ceramic": 0.13}, "contact_angle_degrees": 79, "metal_surface_energy_J_per_m2": 0.47, "ceramic_surface_energy_mean_of_both_faces_J_per_m2": 0.91, "first_layer_above_highest_ceramic_atom_angstrom": 2.96, "first_layer_to_nearest_ceramic_atom": {"Pb–O": {"least_angstrom": 2.34, "mean_angstrom": 3.44, "film_atoms": 13, "film_atoms_near_the_least": 3, "near_means_within_angstrom": 0.35}, "Pb–Sr": {"least_angstrom": 3.57, "mean_angstrom": 3.66, "film_atoms": 13, "film_atoms_near_the_least": 13, "near_means_within_angstrom": 0.35}, "Pb–Ti": {"least_angstrom": 4.51, "mean_angstrom": 5.29, "film_atoms": 13, "film_atoms_near_the_least": 3, "near_means_within_angstrom": 0.35}}, "in_the_top_angstrom_of_a_cell_of_the_bare_face": "1 O and 1 Sr", "area_angstrom2": 135.1, "film_principal_strains": [0.0478, -0.0664], "angle_as_laid_between_film_shortest_in_plane_bond_and_face_shortest_repeat_degrees": 5.2, "k_mesh": [3, 2, 1], "electron_barrier_with_HSE06_edges_eV": 0.93, "ceramic_HSE06_gap_on_its_mesh_eV": 3.53, "barrier_range_over_the_middle_atoms_eV": 0.83, "barrier_definition": "The bulk's HSE06 conduction edge, lined up on the electrostatic potential at the slab's middle atoms, less the slab's r²SCAN+rVV10 Fermi level. The range is the span of those atoms' line-ups. That span is between single sites of a thin, relaxed slab, and isn't the mean's error. In 173 test designs the innermost atoms alone moved the mean by at most about 0.25 eV.", "crystals": ["Sr₂TiO₄ is indexed in I4/mmm, with a = 3.875 Å, c = 12.558 Å, as DFT relaxed it. It started from the Crystallography Open Database's entry 1517788, which PET-MAD relaxed first."], "structure_relaxed_by_PET_MAD": {"cell_angstrom": [[3.875, 7.75, 0.0], [-15.5, 3.875, 0.0], [0.0, 0.0, 33.378]], "elements": ["O", "O", "O", "O", "O", "O", "O", "O", "O", "Sr", "Sr", "Sr", "Sr", "Sr", "Sr", "Sr", "Sr", "Sr", "Ti", "Ti", "Ti", "Ti", "Ti", "Ti", "Ti", "Ti", "Ti", "O", "O", "O", "O", "O", "O", "O", "O", "O", "O", "O", "O", "O", "O", "O", "O", "O", "O", "Sr", "Sr", "Sr", "Sr", "Sr", "Sr", "Sr", "Sr", "Sr", "O", "O", "O", "O", "O", "O", "O", "O", "O", "O", "O", "O", "O", "O", "O", "O", "O", "O", "Sr", "Sr", "Sr", "Sr", "Sr", "Sr", "Sr", "Sr", "Sr", "Ti", "Ti", "Ti", "Ti", "Ti", "Ti", "Ti", "Ti", "Ti", "O", "O", "O", "O", "O", "O", "O", "O", "O", "O", "O", "O", "O", "O", "O", "O", "O", "O", "Sr", "Sr", "Sr", "Sr", "Sr", "Sr", "Sr", "Sr", "Sr", "O", "O", "O", "O", "O", "O", "O", "O", "O", "Pb", "Pb", "Pb", "Pb", "Pb", "Pb", "Pb", "Pb", "Pb", "Pb", "Pb", "Pb", "Pb", "Pb", "Pb", "Pb", "Pb", "Pb", "Pb", "Pb", "Pb", "Pb", "Pb", "Pb", "Pb", "Pb", "Pb", "Pb", "Pb", "Pb", "Pb", "Pb", "Pb", "Pb", "Pb", "Pb", "Pb", "Pb", "Pb", "Pb", "Pb", "Pb", "Pb", "Pb", "Pb", "Pb", "Pb", "Pb", "Pb", "Pb", "Pb", "Pb"], "positions_angstrom": [[-11.624, 3.878, 5.5], [-11.624, 7.753, 5.5], [-7.748, 3.878, 5.5], [-7.748, 7.753, 5.5], [-3.874, 3.878, 5.5], [-3.874, 7.753, 5.5], [0.001, 0.003, 5.5], [0.001, 3.878, 5.5], [0.001, 7.753, 5.5], [-9.691, 5.809, 5.659], [-9.691, 9.684, 5.659], [-5.816, 5.809, 5.659], [-5.816, 9.684, 5.659], [-1.941, 5.809, 5.659], [-5.816, 1.934, 5.659], [-13.566, 5.809, 5.659], [1.934, 5.809, 5.659], [-1.941, 1.934, 5.659], [-11.626, 3.873, 7.447], [-11.626, 7.748, 7.447], [-7.751, 3.873, 7.447], [-7.751, 7.748, 7.447], [-3.876, 3.873, 7.447], [-3.876, 7.748, 7.447], [3.874, 7.748, 7.447], [-0.001, 3.873, 7.447], [-0.001, 7.748, 7.447], [-9.689, 3.872, 7.456], [-9.689, 7.747, 7.456], [-5.814, 3.872, 7.456], [-5.814, 7.747, 7.456], [-1.939, 3.872, 7.456], [-1.939, 7.747, 7.456], [-13.564, 3.872, 7.456], [1.936, 3.872, 7.456], [1.936, 7.747, 7.456], [-11.629, 5.811, 7.457], [-11.629, 9.686, 7.457], [-7.754, 5.811, 7.457], [-7.754, 9.686, 7.457], [-3.879, 5.811, 7.457], [-3.879, 9.686, 7.457], [-0.004, 1.936, 7.457], [-0.004, 5.811, 7.457], [-3.879, 1.936, 7.457], [-9.687, 5.812, 9.307], [-9.687, 9.687, 9.307], [-5.812, 5.812, 9.307], [-5.812, 9.687, 9.307], [-1.938, 5.812, 9.307], [-5.812, 1.938, 9.307], [-13.562, 5.812, 9.307], [1.938, 5.812, 9.307], [-1.938, 1.938, 9.307], [-11.625, 3.875, 9.466], [-11.625, 7.75, 9.466], [-7.75, 3.875, 9.466], [-7.75, 7.75, 9.466], [-3.875, 3.875, 9.466], [-3.875, 7.75, 9.466], [0.0, 0.0, 9.466], [-0.0, 3.875, 9.466], [-0.0, 7.75, 9.466], [-9.678, 5.803, 11.784], [-9.693, 9.688, 11.786], [-5.772, 5.766, 11.791], [-5.771, 9.678, 11.788], [-1.936, 5.801, 11.841], [-5.775, 1.904, 11.84], [-13.604, 5.811, 11.79], [1.896, 5.844, 11.794], [-1.975, 1.957, 11.847], [-11.629, 3.875, 11.936], [-11.611, 7.74, 11.939], [-7.798, 3.906, 11.942], [-7.771, 7.754, 11.937], [-3.907, 3.904, 11.952], [-3.945, 7.745, 11.945], [0.041, -0.034, 11.944], [0.064, 3.868, 11.948], [0.035, 7.708, 11.953], [-9.698, 5.815, 13.823], [-9.683, 9.679, 13.821], [-5.844, 5.822, 13.824], [-5.831, 9.7, 13.817], [-1.943, 5.805, 13.758], [-5.826, 1.928, 13.736], [-13.551, 5.796, 13.824], [1.96, 5.795, 13.833], [-1.934, 1.935, 13.752], [-11.626, 5.805, 13.773], [-11.626, 9.688, 13.782], [-7.75, 5.8, 13.78], [-7.747, 9.685, 13.775], [-3.861, 5.805, 13.826], [-3.851, 9.669, 13.822], [-0.025, 1.944, 13.832], [-0.018, 5.805, 13.834], [-3.879, 1.93, 13.884], [-9.681, 3.867, 13.798], [-9.686, 7.746, 13.794], [-5.812, 3.839, 13.827], [-5.816, 7.736, 13.772], [-1.947, 3.874, 13.863], [-1.932, 7.737, 13.855], [-13.568, 3.873, 13.796], [1.939, 3.876, 13.779], [1.934, 7.771, 13.832], [-11.631, 3.874, 15.664], [-11.619, 7.732, 15.662], [-7.762, 3.881, 15.653], [-7.75, 7.766, 15.658], [-3.93, 3.891, 15.607], [-3.918, 7.751, 15.608], [0.01, -0.022, 15.653], [0.036, 3.87, 15.623], [0.024, 7.721, 15.61], [-9.696, 5.809, 15.726], [-9.677, 9.686, 15.725], [-5.831, 5.808, 15.721], [-5.826, 9.663, 15.718], [-1.943, 5.808, 15.897], [-5.846, 1.919, 15.924], [-13.537, 5.82, 15.721], [1.959, 5.803, 15.725], [-1.917, 1.936, 15.915], [1.729, 9.998, 18.231], [4.95, 14.726, 19.202], [4.71, 11.458, 19.232], [-1.386, 12.345, 19.162], [-1.842, 9.313, 18.242], [1.853, 13.536, 18.258], [-4.788, 11.09, 19.222], [-1.118, 15.579, 19.187], [-7.79, 13.228, 19.217], [-8.063, 9.898, 19.226], [-4.425, 14.344, 19.214], [-11.025, 12.025, 19.263], [-7.56, 16.531, 19.269], [2.724, 11.734, 21.845], [2.435, 8.478, 21.935], [6.017, 12.936, 22.022], [-0.12, 13.77, 21.92], [-0.486, 10.498, 21.794], [3.048, 14.999, 21.863], [-3.419, 12.576, 21.951], [-3.715, 9.306, 21.9], [-6.433, 14.68, 21.933], [-6.731, 11.396, 21.974], [-3.129, 15.86, 21.971], [-9.755, 13.511, 21.969], [-10.031, 10.21, 21.982], [4.37, 13.163, 25.018], [4.072, 9.884, 25.018], [3.774, 6.605, 25.018], [1.389, 15.25, 25.018], [1.091, 11.971, 25.018], [0.793, 8.692, 25.018], [-1.889, 14.057, 25.018], [-2.188, 10.778, 25.018], [-4.87, 16.144, 25.018], [-5.168, 12.865, 25.018], [-5.466, 9.586, 25.018], [-8.149, 14.951, 25.018], [-8.447, 11.673, 25.018], [1.986, 10.182, 27.878], [5.562, 14.653, 27.878], [5.264, 11.374, 27.878], [-0.995, 12.269, 27.878], [-1.293, 8.99, 27.878], [2.284, 13.461, 27.878], [-4.274, 11.076, 27.878], [-0.697, 15.548, 27.878], [-7.255, 13.163, 27.878], [-7.553, 9.884, 27.878], [-3.976, 14.355, 27.878], [-10.534, 11.971, 27.878], [-6.957, 16.442, 27.878]]}, "structure_relaxed_by_DFT": {"cell_angstrom": [[3.875, 7.75, 0.0], [-15.5, 3.875, 0.0], [0.0, 0.0, 33.378]], "elements": ["O", "O", "O", "O", "O", "O", "O", "O", "O", "Sr", "Sr", "Sr", "Sr", "Sr", "Sr", "Sr", "Sr", "Sr", "Ti", "Ti", "Ti", "Ti", "Ti", "Ti", "Ti", "Ti", "Ti", "O", "O", "O", "O", "O", "O", "O", "O", "O", "O", "O", "O", "O", "O", "O", "O", "O", "O", "Sr", "Sr", "Sr", "Sr", "Sr", "Sr", "Sr", "Sr", "Sr", "O", "O", "O", "O", "O", "O", "O", "O", "O", "O", "O", "O", "O", "O", "O", "O", "O", "O", "Sr", "Sr", "Sr", "Sr", "Sr", "Sr", "Sr", "Sr", "Sr", "Ti", "Ti", "Ti", "Ti", "Ti", "Ti", "Ti", "Ti", "Ti", "O", "O", "O", "O", "O", "O", "O", "O", "O", "O", "O", "O", "O", "O", "O", "O", "O", "O", "Sr", "Sr", "Sr", "Sr", "Sr", "Sr", "Sr", "Sr", "Sr", "O", "O", "O", "O", "O", "O", "O", "O", "O", "Pb", "Pb", "Pb", "Pb", "Pb", "Pb", "Pb", "Pb", "Pb", "Pb", "Pb", "Pb", "Pb", "Pb", "Pb", "Pb", "Pb", "Pb", "Pb", "Pb", "Pb", "Pb", "Pb", "Pb", "Pb", "Pb", "Pb", "Pb", "Pb", "Pb", "Pb", "Pb", "Pb", "Pb", "Pb", "Pb", "Pb", "Pb", "Pb", "Pb", "Pb", "Pb", "Pb", "Pb", "Pb", "Pb", "Pb", "Pb", "Pb", "Pb", "Pb", "Pb"], "positions_angstrom": [[-11.624, 3.878, 5.5], [-11.624, 7.753, 5.5], [-7.748, 3.878, 5.5], [-7.748, 7.753, 5.5], [-3.874, 3.878, 5.5], [-3.874, 7.753, 5.5], [0.001, 0.003, 5.5], [0.001, 3.878, 5.5], [0.001, 7.753, 5.5], [-9.691, 5.809, 5.659], [-9.691, 9.684, 5.659], [-5.816, 5.809, 5.659], [-5.816, 9.684, 5.659], [-1.941, 5.809, 5.659], [-5.816, 1.934, 5.659], [-13.566, 5.809, 5.659], [1.934, 5.809, 5.659], [-1.941, 1.934, 5.659], [-11.626, 3.873, 7.447], [-11.626, 7.748, 7.447], [-7.751, 3.873, 7.447], [-7.751, 7.748, 7.447], [-3.876, 3.873, 7.447], [-3.876, 7.748, 7.447], [3.874, 7.748, 7.447], [-0.001, 3.873, 7.447], [-0.001, 7.748, 7.447], [-9.689, 3.872, 7.456], [-9.689, 7.747, 7.456], [-5.814, 3.872, 7.456], [-5.814, 7.747, 7.456], [-1.939, 3.872, 7.456], [-1.939, 7.747, 7.456], [-13.564, 3.872, 7.456], [1.936, 3.872, 7.456], [1.936, 7.747, 7.456], [-11.629, 5.811, 7.457], [-11.629, 9.686, 7.457], [-7.754, 5.811, 7.457], [-7.754, 9.686, 7.457], [-3.879, 5.811, 7.457], [-3.879, 9.686, 7.457], [-0.004, 1.936, 7.457], [-0.004, 5.811, 7.457], [-3.879, 1.936, 7.457], [-9.687, 5.812, 9.307], [-9.687, 9.687, 9.307], [-5.812, 5.812, 9.307], [-5.812, 9.687, 9.307], [-1.938, 5.812, 9.307], [-5.812, 1.938, 9.307], [-13.562, 5.812, 9.307], [1.938, 5.812, 9.307], [-1.938, 1.938, 9.307], [-11.625, 3.875, 9.466], [-11.625, 7.75, 9.466], [-7.75, 3.875, 9.466], [-7.75, 7.75, 9.466], [-3.875, 3.875, 9.466], [-3.875, 7.75, 9.466], [0.0, 0.0, 9.466], [0.0, 3.875, 9.466], [0.0, 7.75, 9.466], [-9.681, 5.804, 11.752], [-9.695, 9.688, 11.752], [-5.769, 5.765, 11.761], [-5.769, 9.675, 11.756], [-1.936, 5.804, 11.798], [-5.775, 1.901, 11.803], [-13.605, 5.817, 11.758], [1.895, 5.847, 11.763], [-1.974, 1.961, 11.803], [-11.625, 3.871, 11.918], [-11.606, 7.738, 11.92], [-7.795, 3.902, 11.922], [-7.769, 7.753, 11.919], [-3.912, 3.901, 11.928], [-3.946, 7.75, 11.923], [0.046, -0.038, 11.922], [0.072, 3.864, 11.924], [0.037, 7.712, 11.928], [-9.693, 5.812, 13.792], [-9.681, 9.676, 13.792], [-5.838, 5.819, 13.798], [-5.827, 9.696, 13.792], [-1.938, 5.804, 13.7], [-5.821, 1.926, 13.703], [-13.547, 5.792, 13.794], [1.963, 5.792, 13.8], [-1.929, 1.934, 13.701], [-11.627, 5.804, 13.743], [-11.627, 9.687, 13.75], [-7.748, 5.8, 13.746], [-7.746, 9.684, 13.74], [-3.857, 5.805, 13.791], [-3.849, 9.667, 13.789], [-0.026, 1.944, 13.792], [-0.018, 5.804, 13.794], [-3.875, 1.93, 13.837], [-9.68, 3.866, 13.76], [-9.686, 7.745, 13.758], [-5.811, 3.836, 13.792], [-5.816, 7.734, 13.745], [-1.946, 3.876, 13.818], [-1.929, 7.732, 13.815], [-13.568, 3.873, 13.759], [1.941, 3.878, 13.748], [1.936, 7.774, 13.791], [-11.625, 3.865, 15.627], [-11.622, 7.722, 15.627], [-7.753, 3.879, 15.614], [-7.752, 7.761, 15.626], [-3.905, 3.886, 15.567], [-3.904, 7.744, 15.574], [0.008, -0.018, 15.613], [0.027, 3.864, 15.581], [0.029, 7.721, 15.566], [-9.692, 5.808, 15.687], [-9.676, 9.686, 15.687], [-5.824, 5.796, 15.686], [-5.824, 9.666, 15.682], [-1.94, 5.801, 15.876], [-5.828, 1.899, 15.876], [-13.548, 5.822, 15.684], [1.948, 5.817, 15.69], [-1.926, 1.95, 15.88], [1.765, 9.972, 18.199], [5.146, 14.564, 18.942], [4.852, 11.334, 19.038], [-1.323, 12.37, 18.948], [-1.811, 9.28, 18.192], [1.92, 13.523, 18.213], [-4.662, 11.036, 19.058], [-1.069, 15.575, 19.02], [-7.666, 13.197, 19.032], [-7.926, 9.852, 19.019], [-4.347, 14.29, 19.045], [-10.943, 11.992, 19.097], [-7.351, 16.499, 19.082], [2.876, 11.766, 21.676], [2.526, 8.518, 21.688], [6.151, 12.991, 21.739], [0.049, 13.773, 21.65], [-0.34, 10.527, 21.639], [3.204, 15.032, 21.635], [-3.288, 12.576, 21.701], [-3.576, 9.291, 21.701], [-6.321, 14.692, 21.711], [-6.631, 11.425, 21.718], [-3.027, 15.883, 21.723], [-9.627, 13.547, 21.736], [-9.886, 10.234, 21.737], [4.272, 13.249, 24.653], [3.974, 9.97, 24.653], [3.675, 6.692, 24.653], [1.291, 15.336, 24.653], [0.993, 12.057, 24.653], [0.695, 8.778, 24.653], [-1.988, 14.144, 24.653], [-2.286, 10.865, 24.653], [-4.969, 16.23, 24.653], [-5.267, 12.951, 24.653], [-5.565, 9.672, 24.653], [-8.248, 15.038, 24.653], [-8.546, 11.759, 24.653], [1.887, 10.268, 27.513], [5.464, 14.74, 27.513], [5.166, 11.461, 27.513], [-1.094, 12.355, 27.513], [-1.392, 9.076, 27.513], [2.185, 13.547, 27.513], [-4.373, 11.163, 27.513], [-0.796, 15.634, 27.513], [-7.353, 13.249, 27.513], [-7.651, 9.97, 27.513], [-4.075, 14.442, 27.513], [-10.632, 12.057, 27.513], [-7.055, 16.528, 27.513]]}, "run_times": ["search of a film's placings with PET-MAD (178 atoms): 127 s on 16 vCPUs (AMD EPYC).", "r²SCAN+rVV10 relaxation of a slab, 5 runs (52 to 178 atoms): 191 to 1,679 s each on 16 vCPUs (Intel Xeon).", "r²SCAN+rVV10 relaxation of a joined cell (178 atoms): 309 s on 32 vCPUs (AMD EPYC).", "r²SCAN+rVV10 relaxation of a bare slab, 2 runs (126 atoms): 221 to 845 s each on 16 vCPUs (AMD EPYC, Intel Xeon).", "r²SCAN+rVV10 relaxation of a bare film in the DFT code, 2 runs (52 atoms): 182 to 565 s each on 16 vCPUs (AMD EPYC, Intel Xeon).", "r²SCAN+rVV10 single point of a crystal (7 atoms): 15 s on 16 vCPUs (Intel Xeon).", "HSE06 single point of a crystal (7 atoms): 35 s on 16 vCPUs (Intel Xeon).", "r²SCAN+rVV10 single point of a joined cell (178 atoms): 165 s on 32 vCPUs (AMD EPYC)."]}